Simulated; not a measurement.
{"formula": "CsCdCl3", "space_group": "Pm-3m", "property": "Seebeck coefficient against doping and temperature", "of": {"carriers": "holes"}, "method": {"name": "Boltzmann equation at a constant relaxation time, on r²SCAN's bands with spin–orbit coupling and without rVV10", "program": "The DFT code and BoltzTraP2 26.3.1", "known_error": "In our only tests with gaps over 1 eV in r²SCAN, on three oxides and TiCoSb, whose gaps reach 2.2 eV, it fell short of all 14 measured coefficients, typically by a third."}, "notes": ["BoltzTraP2 interpolated the bands from 138 k-points that symmetry leaves distinct, and misses further points near the edges by about 1 meV.", "Each mass is that of one parabolic band with as many holes and the same conductivity or Seebeck coefficient.", "While one sign of carrier conducts, the coefficient depends on how the relaxation time changes with energy, and not on its length. The second set of values has scattering in proportion to the density of states, which in doped crystals missed measurements by more, nearly always falling short, and sometimes had the wrong sign.", "Doping only moves the Fermi level in the static crystal's bands, which is crude at 10²¹ per cm³. Phonon drag and polarons are left out, and whether the crystal can be so doped or so heated isn't calculated.", "The remaining notes are on the crystal's structure and ground state.", "The gap of a halide in r²SCAN+rVV10 is typically 25 to 35% too narrow, by our tests."], "caution": "Some of these results are doubtful; see the notes after them.", "structure": {"cell": {"a": 5.218}, "sites": [["Cs", "1a", 0, 0, 0], ["Cd", "1b", 0.5, 0.5, 0.5], ["Cl", "3c", 0, 0.5, 0.5]], "relaxed_in": "r²SCAN+rVV10", "starting_structure": "a calculated one from the Materials Project"}, "values": {"net_doping_per_cm3": [1e+18, 1e+19, 1e+20, 1e+21], "seebeck_coefficient_microvolt_per_K": {"300 K": [656, 458, 260, 73], "600 K": [717, 519, 321, 130], "900 K": [765, 567, 369, 180]}, "seebeck_coefficient_with_scattering_by_density_of_states_microvolt_per_K": {"300 K": [641, 443, 247, 61], "600 K": [695, 497, 298, 97], "900 K": [726, 528, 329, 130]}, "conductivity_over_relaxation_time_1e18_per_ohm_m_s": {"300 K": [0.033, 0.33, 3.3, 29], "600 K": [0.028, 0.28, 2.8, 25], "900 K": [0.024, 0.24, 2.3, 21]}, "fermi_level_below_the_valence_band_top_eV": {"300 K": [-0.14, -0.08, -0.02, 0.09], "600 K": [-0.33, -0.21, -0.09, 0.07], "900 K": [-0.54, -0.36, -0.18, 0.03]}, "conductivity_mass_in_electron_masses": {"300 K": [0.86, 0.86, 0.87, 0.98], "600 K": [0.99, 0.99, 1.0, 1.1], "900 K": [1.2, 1.2, 1.2, 1.3]}, "seebeck_mass_in_electron_masses": {"300 K": [3.5, 3.5, 3.4, 2.5], "600 K": [2.8, 2.8, 2.8, 2.5], "900 K": [2.7, 2.7, 2.7, 2.7]}, "highest_power_factor_over_relaxation_time_1e10_W_per_m_K2_s": {"300 K": 26, "600 K": 45, "900 K": 68}, "doping_at_that_power_factor_per_cm3": {"300 K": 3e+20, "600 K": 5e+20, "900 K": 1e+21}, "seebeck_coefficient_at_that_power_factor_microvolt_per_K": {"300 K": 175, "600 K": 178, "900 K": 180}, "gap_of_these_bands_eV": 2.52}, "ground_state": {"method": "r²SCAN+rVV10", "program": "dft", "energy_above_hull_meV_per_atom": 0, "magnetic_order": "none"}, "notes_on_the_results": {"notes": ["The bands have a gap of 2.52 eV, against a gap of 2.53 eV without spin–orbit coupling.", "Within 0.3 eV of their top, the valence bands have maxima at R (one valley, shared by 2 bands) and at R (one valley, shared by 2 bands, 0.25 eV lower). Valleys with a barrier of under 15 meV between them count as one.", "The highest power factor is sought among the dopings of 10¹⁷ to 10²¹ per cm³ that give the coefficient the carriers' own sign, and leave the Fermi level within 0.5 eV of the gap. At 900 K it is still rising at one of those limits."]}, "run_times": {"this_property": ["r²SCAN single point, 2 runs (5 atoms): 4 s (54 k-points) and 5 s (256 k-points) on 4 vCPUs (AMD EPYC).", "r²SCAN single point with band energies, 2 runs (5 atoms, 54 k-points): 5 s (bands at 36 k-points) and 5 s (bands at 10 k-points) on 4 vCPUs (AMD EPYC).", "r²SCAN+SOC single point with band energies (5 atoms, 54 k-points, bands at 19 k-points): 9 s on 4 vCPUs (AMD EPYC).", "r²SCAN+SOC single point with band energies, 2 runs (5 atoms, 54 k-points): 5 s (bands at 74 k-points) and 8 s (bands at 85 k-points) on 16 vCPUs (AMD EPYC).", "BoltzTraP2, band interpolation and Boltzmann transport (5 atoms, 7 bands, 138 irreducible k-points): 5 s on 4 vCPUs (AMD EPYC).", "BoltzTraP2, band interpolation and search for valleys (5 atoms, 7 bands, 138 irreducible k-points): 3 s on 4 vCPUs (AMD EPYC).", "Together these used 5.9 vCPU-minutes."]}}